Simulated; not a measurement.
{"formula": "BAs", "space_group": "F-43m", "property": "relaxed structure and ground state", "method": {"name": "revPBE", "program": "dft", "in_general": "The crystal is relaxed with density functional theory in a plane-wave PAW code, using revPBE, a GGA functional, with spin. DFT starts from a learned potential's guess (PET-MAD or PET-OMat) where that lies near the starting structure, and from the starting structure too where the guess goes far. A few collinear magnetic orders are tried wherever a moment survives, and the relaxation keeps the starting symmetry unless such an order lowers it. All this is at 0 K, for perfectly ordered crystals, without zero-point energy, spin–orbit coupling, a Hubbard U or long-range dispersion forces."}, "values": {"volume_Å3_per_atom": 14.11, "density_g_per_cm3": 5.04, "formation_energy_eV_per_atom": 0.005, "band_gap_eV": 1.24, "least_direct_gap_eV": 3.24, "magnetic_order": "none"}, "structure": {"cell": {"a": 4.833}, "sites": [["B", "4a", 0, 0, 0], ["As", "4c", 0.25, 0.25, 0.25]], "relaxed_in": "revPBE", "starting_structure": "a measured one from the Crystallography Open Database", "before_relaxation": {"space_group": "F-43m", "cell": {"a": 4.777}, "sites": [["B", "4a", 0, 0, 0], ["As", "4c", 0.25, 0.25, 0.25]]}}, "measured": ["Measured at an unlisted temperature: a = 4.777 Å (Wyckoff, Crystal Structures, volume 1, 1963; COD 9008833). The relaxed volume is 3.6% larger."], "notes_on_the_results": {"notes": ["Relaxed BAs: space group F-43m, 2 atoms in the primitive cell, 14.11 Å³ per atom, 5.04 g/cm³", "Neighbours: B has 4 As at 2.09 Å. As has 4 B at 2.09 Å.", "Formation energy: 0.005 eV per atom, from α-rhombohedral B (space group R-3m) and grey As (space group R-3m).", "Magnetism: no moments survive from a start with parallel spins.", "Band gap (revPBE): 1.24 eV, indirect, from Γ to a point near k = (0.78, 0, 0). The least direct gap is 3.24 eV, at Γ. Here k is in the reciprocal axes of the conventional cell."]}, "run_times": {"this_calculation": ["revPBE single point, 2 runs (2 atoms): 1 s (7×7×7 k-mesh, spin-polarised) and 2 s (11×11×11 k-mesh) on 4 vCPUs (Intel Xeon).", "revPBE relaxation (2 atoms, 7×7×7 k-mesh, 5 steps): 2 s on 4 vCPUs (Intel Xeon).", "revPBE single point with band energies, 2 runs (2 atoms, 7×7×7 k-mesh): 1 s (bands at 73 k-points) and 1 s (bands at 8 k-points) on 4 vCPUs (Intel Xeon).", "Together these used 28 vCPU-seconds."]}}